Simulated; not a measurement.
{"formula": "Y2PtIn", "space_group": "P4/mmm", "property": "electric field gradients and quadrupole couplings", "method": {"name": "r²SCAN", "program": "dft", "known_error": "These runs use's own PAW data, which differ from the ground state's."}, "notes": ["The gradients are for atoms at rest. Vzz is the tensor's principal value of largest size. A coupling is the size of eQVzz/h, for the isotope's tabulated quadrupole moment Q (Stone, IAEA, INDC(NDS)-0833, 2021).", "Spin–orbit coupling is left out, which can move the gradients at and beside Pt and In. In our tests it moved some heavy elements' by next to nothing, and Bi's in Bi₂Se₃ by over half.", "We haven't compared a gradient at Pt with measurement, so the known error doesn't cover it."], "caution": "Some of these results are doubtful; see the notes after them.", "values": {"sites": {"Y": {"Vzz_1e21_V_per_m2": 0.89, "asymmetry": 0.0}, "Pt": {"Vzz_1e21_V_per_m2": 3.65, "asymmetry": 0.0, "Vzz_axis": "along c"}, "In": {"Vzz_1e21_V_per_m2": -8.98, "asymmetry": 0.0, "isotope": "115In", "quadrupole_coupling_size_MHz": 168, "highest_NQR_line_MHz": 27.9}}}, "structure": {"cell": {"a": 3.522, "c": 7.74}, "sites": [["Y", "2g", 0, 0, 0.218], ["Pt", "1c", 0.5, 0.5, 0], ["In", "1d", 0.5, 0.5, 0.5]], "relaxed_in": "r²SCAN", "starting_structure": "a calculated one from the Alexandria database"}, "ground_state": {"method": "r²SCAN", "program": "dft", "energy_above_hull_meV_per_atom": 58, "magnetic_order": "none"}, "notes_on_the_results": {"notes": ["By Löwdin's projections in the DFT code, Pt's d orbitals hold 9.04 electrons, and dxy + dx²−y² − (dxz + dyz)/2 − dz² is −0.03, with z along the axis of Vzz. These counts move charge from anions to cations, so they compare only between sites with like neighbours, and to about 0.03 electron. A positive imbalance makes Vzz more positive, but uneven p orbitals, which aren't counted, often outweigh it.", "The gradient at Pt is what is left of large parts that cancel.", "At Y and In, a coarser mesh of k-points may change the gradient by up to a quarter, or by 0.04 × 10²¹ V/m² where it is small."]}, "run_times": {"this_property": ["r²SCAN single point with electric field gradients (4 atoms, 10,240 k-points): 74 s on 4 vCPUs (Intel Xeon).", "r²SCAN single point with electric field gradients on a coarser k-mesh as a check (4 atoms, 4,046 k-points): 44 s on 4 vCPUs (Intel Xeon).", "r²SCAN single point (4 atoms, 2,028 k-points): 18 s on 4 vCPUs (AMD EPYC).", "Together these used 9.1 vCPU-minutes."]}}